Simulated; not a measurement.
{"formula": "CaSb2O6", "space_group": "P-31m", "property": "point defect", "of": {"defect": "Sb on Ca's site"}, "method": {"name": "r²SCAN supercell at one k-point, searched from several starting structures in PBEsol, corrected for its size, and set against HSE06's band edges", "program": "VASP 6.6.1, with our DFT code for the band edges and the permittivity, and pydefect 0.10.1 for the correction"}, "notes": ["Charges from +3 to +1 were calculated, in a supercell of 72 atoms whose images lie 10.1 Å apart. There, at one mean-value k-point, away from Γ, VASP relaxed ten defect structures with PBEsol, and then, with r²SCAN, the best at each charge that the defect held. A relaxation stops, often at its first step in the second functional, once it is predicted to gain under 4 meV more in the first or 8 meV in the second, and that gain is counted. One that runs out of steps may have up to 50 meV left. The size correction (after Kumagai and Oba) uses a static permittivity of 7.1 to 9.8 by axis.", "The remaining notes are on the crystal's structure and ground state.", "The gap in r²SCAN is typically 20 to 30% too narrow, by our tests."], "caution": "Some of these results are doubtful; see the notes after them.", "values": {"host_band_gap_eV": 4.78, "stable_charges": null, "transition_levels": null, "formation_energy_with_fermi_level_at_valence_band_top_eV": {"+1": -2.48}, "formation_energy_with_fermi_level_in_mid_gap_eV": -0.08, "growth_for_these_energies": {"favours_the_defect": "most", "chemical_potentials_from_elements_at_0_K_eV": {"Sb": -0.57, "Ca": -5.71}, "in_equilibrium_with": ["solid SbO₂ from the Materials Project"]}, "opposite_growth": {"chemical_potentials_from_elements_at_0_K_eV": {"Sb": -2.9, "Ca": -6.22}, "in_equilibrium_with": ["O₂ gas at 1000 K and 1 bar", "solid Ca₂Sb₂O₇ from the Materials Project"], "adds_to_formation_energy_eV": 1.82}}, "structure": {"cell": {"a": 5.257, "c": 5.032}, "sites": [["Ca", "1a", 0, 0, 0], ["Sb", "2d", "1/3", "2/3", 0.5], ["O", "6k", 0.3682, 0, 0.2832]], "relaxed_in": "r²SCAN", "starting_structure": "a measured one from the Crystallography Open Database"}, "ground_state": {"method": "r²SCAN", "program": "our DFT code", "energy_above_hull_meV_per_atom": 0, "magnetic_order": "none"}, "notes_on_the_results": {"notes": ["Aligned by the mean electrostatic potential, HSE06's valence-band top lies 0.86 eV below r²SCAN's, and its conduction-band bottom 0.32 eV above r²SCAN's, whose gap is 3.59 eV with the supercell's settings. These values leave out spin–orbit coupling, which hardly changes the ground state's gap. Unless it is said below, a deep level stays put while those edges move, so its depth changes by that edge's shift.", "At a charge of +3, it has 6 O at 2.12 Å, where Ca had 6 O at 2.40 Å. At a charge of +1, it has 6 O at 2.35 Å, where Ca had 6 O at 2.40 Å.", "The following capture's numbers are only for information, and aren't settled, since the energy of one of its two charges isn't. At a charge of +3 the defect can capture an electron from the conduction-band bottom, which frees 3.22 eV. The atoms then move, by 2.4 amu^½ Å in mass-weighted distance, and give 1.01 eV to phonons, so the emission peaks at 2.20 eV. Of that relaxation, 0.27 eV is the correction for the cell's size, mostly for the ions' polarisation beyond it. The motion and its forces are only those within the cell. By the forces that set off that motion, the phonons' mean energy is 57 meV, and so the Huang–Rhys factor is 18. That makes the band 0.57 eV wide at half its height in the cold, and 0.63 eV at 300 K. The two states' parabolas cross 1.2 eV up, which is the classical barrier to capture without light. Any error in HSE06's gap passes into these energies. This capture is at the level (+3/+2), 1.57 eV above the valence-band top and 3.22 eV below the conduction-band bottom. That isn't among the levels above, since the state at a charge of +2 misses being stable by 0.09 eV where it comes nearest. In that state, with one unpaired electron and 45% of the atoms' spin on one Sb and two O, it has 6 O at 2.26 Å, where Ca had 6 O at 2.40 Å.", "No run was made at a negative charge, since the search stops where PBEsol shows no level of the defect's own for more electrons, so such a state isn't ruled out. No search was made for a distortion that traps its electron on the host's atoms, and one so light is taken to stay free.", "At a charge of +3, but for the move of the valence-band top to HSE06's, holes are bound hardly more deeply than in the perfect crystal, if at all, and may lie on the host. So that charge isn't counted. A separate search, for the crystal's doping limits, found this defect lower, with a formation energy at the valence-band top of −5.77 eV at a charge of +3. So which charges are stable isn't settled, nor is any level or energy that this undercuts. Whether a charge more positive than +1 is stable isn't known, since that turns on an energy that this method can't give. No charge more negative than +1 was calculated. The defect may rearrange again to take more carriers, so which of those are stable isn't known.", "These numbers aren't settled, and are only for information. The charges that came out stable are +3, +1 and 0. With the Fermi level at the valence-band top, the formation energy came out at −5.42 eV at a charge of +3, −3.85 eV at +2 and 2.23 eV at 0. Counted from the valence-band top, the runs put the level (+3/+1) at 1.47 eV and the level (+1/0) at 4.71 eV.", "O₂ is taken as no richer than at 1000 K and 1 bar, and all else is at 0 K. With the Fermi level less than 2.48 eV above the valence-band top its energy is below zero, so it would form until it had pushed the Fermi level back.", "Only the nearest neighbours are listed, so longer bonds may be left out. HSE06 often makes so wide a gap too narrow, by a few tenths of an eV or, in the widest, by over 2 eV, so levels may lie further from one edge or both than is given, and one just inside the true gap may be missed. The edges' error also passes into the formation energies of charged states, and of those with a shallow or localised carrier."], "on_the_method": {"known_error": "This sort of defect wasn't checked systematically, but donors' levels deeper than 0.1 eV were 0.4 eV from measured ones on average, and anion vacancies' 0.6 eV; formation energies were 0.5 eV off for Schottky and Frenkel pairs, nearly all in halides, and a like calculation of neutral oxygen vacancies was 0.8 eV off."}}, "run_times": {"this_property": ["Our DFT code, r²SCAN single point (9 atoms, 96 k-points): 4 s on 4 vCPUs (AMD EPYC).", "Our DFT code, HSE06 single point with band energies (9 atoms, 4×4×4 k-mesh, bands at 2 k-points): 21 s on 16 vCPUs (AMD EPYC).", "Our DFT code, r²SCAN single point with band energies (9 atoms, 150 k-points, bands at 4 k-points): 7 s on 4 vCPUs (AMD EPYC).", "Our DFT code, r²SCAN DFPT Γ-point phonons, permittivity and Born charges with their ground state (9 atoms, 96 k-points, further k-points of its own for the field's response): 13 s on 16 vCPUs (AMD EPYC).", "pydefect, finite-size charge corrections, 15 runs: 2 to 3 s each on 4 vCPUs (AMD EPYC), summing to 33 s.", "Its runs, timed or not, include those on the perfect crystal, and any on an element, but not those behind its hull of competing phases."]}}